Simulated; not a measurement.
{"formula": "Ca3GeO", "space_group": "Pm-3m", "property": "pair of antisites", "of": {"defect": "Ca and Ge on each other's sites", "charge": 0}, "method": {"name": "r²SCAN supercell, relaxed in a fixed cell", "program": "dft", "known_error": "It wasn't checked against measurement; in seven tests a larger cell changed it by up to 0.34 eV, and may change it by more where the two atoms aren't neighbours or leave their sites."}, "notes": ["DFT relaxed at least one pair, and any others may have been relaxed only by a learned potential (PET-OMat).", "Only the neutral defect was calculated, though in a crystal with a gap a charged one may cost less.", "The remaining notes are on the crystal's structure and ground state.", "A measured crystal that otherwise matches it is reported with a distortion to a lower symmetry, which the calculated one lacks."], "caution": "The crystal's structure or ground state is in some doubt; see the notes after the results.", "values": {"energy_to_exchange_two_nearby_atoms_eV": null}, "structure": {"cell": {"a": 4.704}, "sites": [["Ca", "3c", 0, 0.5, 0.5], ["Ge", "1a", 0, 0, 0], ["O", "1b", 0.5, 0.5, 0.5]], "relaxed_in": "r²SCAN", "starting_structure": "a calculated one from the Materials Project"}, "ground_state": {"method": "r²SCAN", "program": "dft", "energy_above_hull_meV_per_atom": 0, "magnetic_order": "none"}, "notes_on_the_results": {"notes": ["Its energy isn't settled. No pair that was calculated stays exchanged: on relaxing, an atom goes back to its own site, or to another site of its element, or a like atom takes the site that it left.", "The remaining notes are on the crystal's structure and ground state.", "In r²SCAN, a gap as narrow as this crystal's is often half the real one, or less."]}, "run_times": {"this_property": ["The learned potential PET-OMat, relaxations of a supercell with an antisite pair, 2 runs (60 atoms, 1 defect position): 25 s each on 16 vCPUs (Intel Xeon).", "r²SCAN relaxation in a fixed cell, 2 runs (60 atoms, 8 k-points): 10 min (24 steps) and 20 min (29 steps) on 16 vCPUs.", "r²SCAN single point, 4 runs (60 atoms, 8 k-points, spin-polarised): 99 s to 5.0 min each on 16 vCPUs, summing to 12 min.", "r²SCAN single point, 2 runs (5 atoms): 4 s (432 k-points) and 4 s (96 k-points) on 4 vCPUs (Intel Xeon).", "Together these used 11 vCPU-hours.", "Its runs, timed or not, include those on the perfect crystal."]}}